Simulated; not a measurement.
{"formula": "Sc3Pt3Zn", "space_group": "Cmcm", "property": "electric field gradients and quadrupole couplings", "method": {"name": "r²SCAN", "program": "dft", "known_error": "These runs use's own PAW data, which differ from the ground state's."}, "notes": ["The gradients are for atoms at rest. Vzz is the tensor's principal value of largest size. A coupling is the size of eQVzz/h, for the isotope's tabulated quadrupole moment Q (Stone, IAEA, INDC(NDS)-0833, 2021). A site's number counts its element's sites in the structure's order.", "Spin–orbit coupling is left out, which can move the gradients at and beside Pt. In our tests it moved some heavy elements' by next to nothing, and Bi's in Bi₂Se₃ by over half."], "caution": "Some of these results are doubtful; see the notes after them.", "structure": {"cell": {"a": 4.09, "b": 9.72, "c": 12.961}, "sites": [["Sc", "4c", 0, 0.0392, 0.25], ["Sc", "8f", 0, 0.3089, 0.1083], ["Pt", "4c", 0, 0.7698, 0.25], ["Pt", "8f", 0, 0.4036, 0.59], ["Zn", "4a", 0, 0, 0]], "relaxed_in": "r²SCAN", "starting_structure": "a calculated one from the Alexandria database"}, "values": {"sites": {"Sc1": {"Vzz_1e21_V_per_m2": -2.37, "asymmetry": 0.02, "isotope": "45Sc", "quadrupole_coupling_size_MHz": 12.6, "highest_NQR_line_MHz": 2.7}, "Sc2": {"Vzz_1e21_V_per_m2": 1.81, "asymmetry": 0.67, "isotope": "45Sc", "quadrupole_coupling_size_MHz": 9.64, "highest_NQR_line_MHz": 1.97}, "Pt1": {"Vzz_1e21_V_per_m2": 19.9, "asymmetry": 0.79, "Vzz_axis": "along a"}, "Pt2": {"Vzz_1e21_V_per_m2": 36.1, "asymmetry": 0.31, "Vzz_axis": "at 88° to its shortest bond (to Zn)"}, "Zn": {"Vzz_1e21_V_per_m2": 11.6, "asymmetry": 0.47, "isotope": "67Zn", "quadrupole_coupling_size_MHz": 34.1, "highest_NQR_line_MHz": 9.84}}}, "ground_state": {"method": "r²SCAN", "program": "dft", "energy_above_hull_meV_per_atom": 77, "magnetic_order": "none"}, "notes_on_the_results": {"notes": ["By Löwdin's projections in the DFT code, Pt1's d orbitals hold 8.98 electrons, and dxy + dx²−y² − (dxz + dyz)/2 − dz² is −0.05, with z along the axis of Vzz; Pt2's d orbitals hold 9.14 electrons, and dxy + dx²−y² − (dxz + dyz)/2 − dz² is −0.03, with z along the axis of Vzz. These counts move charge from anions to cations, so they compare only between sites with like neighbours, and to about 0.03 electron. A positive imbalance makes Vzz more positive, but uneven p orbitals, which aren't counted, often outweigh it.", "The gradient at Pt1 and Pt2 is what is left of large parts that cancel.", "At Sc1, Sc2 and Zn, a coarser mesh of k-points may change the gradient by up to a quarter, or by 0.04 × 10²¹ V/m² where it is small.", "We haven't compared a gradient at Pt1 and Pt2 with measurement, so the known error doesn't cover it."]}, "run_times": {"this_property": ["r²SCAN single point with electric field gradients (14 atoms, 768 k-points): 1.7 min on 4 vCPUs (Intel Xeon).", "r²SCAN single point with electric field gradients on a coarser k-mesh as a check (14 atoms, 384 k-points): 68 s on 4 vCPUs (Intel Xeon).", "r²SCAN single point (14 atoms, 384 k-points): 33 s on 16 vCPUs (Intel Xeon).", "Together these used 20 vCPU-minutes."]}}